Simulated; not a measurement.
{"formula": "SrSn2Te4", "space_group": "Cmcm", "property": "optical response and colour of a metal", "method": {"name": "r²SCAN+rVV10", "program": "dft", "known_error": "In our tests on 21 metals, its reflectance near 633 nm missed the measured one by 4 percentage points in the median, but by 19 to 28 in copper, TiN and AuAl₂, and in an earlier test by 38 in VN."}, "notes": ["The spectrum is that of independent particles, without local fields or spin–orbit coupling. The free electrons' damping isn't calculated, but taken as 0.1 eV. The transitions between bands are smeared by 0.1 eV, and their lifetimes, which would smooth peaks and dips, are left out.", "A reflectance is a flat surface's at normal incidence, and the colour is that of its mirror reflection in daylight. They and ε are means over polarisations. The film is free-standing and has that mean ε, and the sunlight is AM1.5G. The sphere is far smaller than the wavelength, and a value for a range is a mean over photon energy. The dip is the lowest clear local minimum from 390 to 750 nm, and its place is only rough."], "caution": "Some of these results are doubtful; see the notes after them.", "values": {"unscreened_plasma_energy_of_free_electrons_eV": null, "polarisation_of_plasmon_and_onset": "none, as they are those of the mean ε", "lowest_plasmon_eV": null, "interband_onset_eV": null, "reflectance_percent": {"450 nm": 49, "550 nm": 45, "633 nm": 46, "650 nm": 46}, "permittivity_at_633_nm": {"ε1": 10, "ε2": 15}, "dip_in_reflectance": {"wavelength_nm": 540, "reflectance_percent": 45}, "interband_ε2": {"0.5 eV": 22, "0.75 eV": 51, "1 eV": 21, "1.25 eV": 15, "1.5 eV": 15, "2 eV": 16, "3 eV": 18, "5 eV": 6.6}, "colour_CIELAB": {"L*": 73, "a*": 2, "b*": -3, "C*": 4}, "sunlight_absorbed_by_an_opaque_piece_percent": 51, "daylight_through_a_10_nm_film_percent": 27, "width_of_hyperbolic_range_eV": 0.0, "absorption_of_a_small_sphere_in_water_um2_per_um3": {"400 to 700 nm": 11, "700 to 1350 nm": 3.7}, "mean_interband_ε2_from_800_to_2500_nm": 26}, "structure": {"cell": {"a": 4.537, "b": 14.917, "c": 13.828}, "sites": [["Sr", "4c", 0, 0.0935, 0.25], ["Sn", "8f", 0, 0.3635, 0.0599], ["Te", "4a", 0, 0, 0], ["Te", "4c", 0, 0.441, 0.25], ["Te", "8f", 0, 0.2694, 0.641]], "relaxed_in": "r²SCAN+rVV10", "starting_structure": "a calculated one from the Alexandria database"}, "ground_state": {"method": "r²SCAN+rVV10", "program": "dft", "energy_above_hull_meV_per_atom": 75, "magnetic_order": "none"}, "notes_on_the_results": {"notes": ["In this method it is a semimetal, whose few free carriers depend on how the Fermi level is smeared. Their plasma energy comes out about 0.5 eV (0.3 along a, 0.4 along b and 0.7 along c), which is too rough to count as a value, and the plasmon gets none either.", "Up to 8 eV, the mean ε₂ of the transitions between bands has local peaks of 52 at 0.8 eV and 18 at 3.1 eV. It is already over 1 at 0.3 eV, the lowest energy that is looked at, so no onset is given.", "At 633 nm, depending on the polarisation, it reflects 48% along a, 41% along b and 48% along c, a contrast of 7 points.", "The absorption of a small sphere of it in water has no strong, clear peak between 0.5 and 5 eV, but rises to 72 μm² per μm³ by 5 eV. The sphere's plasmon needs ε₁ near −3.5 and a small ε₂.", "From 2.58 eV to 3.34 eV, ε₁ is negative for one polarisation and positive for another, and that is the widest of several such stretches. But to count as hyperbolic it has to be larger in size than ε₂ in both, and no such range is 0.05 eV wide. Within that stretch it comes nearest at 3.06 eV, where ε is 4.0 + 18i along a, 11 + 20i along b and −9.1 + 16i along c.", "The remaining notes are on the crystal's structure and ground state.", "The ground state's bands, in r²SCAN+rVV10, touch or overlap only slightly, and that functional can close a real gap."]}, "run_times": {"this_property": ["r²SCAN+rVV10 single point with independent-particle optics (14 atoms, 180 k-points, 90-point k-mesh for the optics, 237 bands, k·p interpolation between the k-points): 69 s on 16 vCPUs (AMD EPYC)."]}}